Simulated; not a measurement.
{"formula": "Ba4Ga4SnSe12", "space_group": "P-42_1c", "property": "an insulator's quasiparticle gap, with spin–orbit coupling", "method": {"name": "G₀W₀ with spin–orbit coupling, starting from the crystal as relaxed in r²SCAN+rVV10", "program": "dft", "run_in": "G₀W₀ with spin–orbit coupling", "as_run": ["G₀W₀ from r²SCAN, by the DFT code, on the structure that r²SCAN+rVV10 relaxed in the DFT code, with the screening's full dependence on frequency and without phonons. Each band edge is then moved as spin–orbit coupling moves it in r²SCAN."], "by_quantity": ["band gap, least direct gap: G₀W₀ from r²SCAN, plus r²SCAN's shift by spin–orbit coupling"], "in_general": "One step of many-body perturbation theory corrects the band edges, usually r²SCAN's. With elements beyond Ni, each then moves as spin–orbit coupling moves it in r²SCAN. Excitons and phonons are left out. On 23 heavy-atom crystals it missed measured gaps by 0.2 eV on average and 0.9 at worst, mostly too wide. Beyond those, CsF's was 0.8 too narrow. Copper's filled d levels make gaps about 1 eV too narrow, probably partly because our basis is incomplete. The DFT code calculates the quasiparticle levels, and r²SCAN's with and without the coupling. Our own scripts extrapolate the first in plane waves and k-points, interpolate them onto the crystal's denser bands, and add the coupling's effect.", "caveats": ["No parameter was fitted to measurement, but r²SCAN is G₀W₀'s usual start here because it came nearest to measured gaps in tests, which may have included this crystal."]}, "notes": ["G₀W₀ from r²SCAN, by the DFT code, on the structure that r²SCAN+rVV10 relaxed in the DFT code, with the screening's full dependence on frequency and without phonons. Each band edge is then moved as spin–orbit coupling moves it in r²SCAN."], "structure": {"cell": {"a": 13.663, "c": 6.487}, "sites": [["Ba", "8e", 0.0207, 0.3062, 0.4534], ["Ga", "8e", 0.1431, 0.7556, 0.9477], ["Sn", "2a", 0, 0, 0], ["Se", "8e", 0.0138, 0.6417, 0.9559], ["Se", "8e", 0.0919, 0.8947, 0.7422], ["Se", "8e", 0.1961, 0.794, 0.2924]], "relaxed_in": "r²SCAN+rVV10", "starting_structure": "a measured one from the Crystallography Open Database"}, "values": {"band_gap_by_G₀W₀_plus_r²SCAN's_shift_by_spin–orbit_coupling_in_eV": 2.79, "least_direct_gap_by_G₀W₀_plus_r²SCAN's_shift_by_spin–orbit_coupling_in_eV": 2.79, "excess_of_the_least_direct_gap_over_the_band_gap_by_G₀W₀_plus_r²SCAN's_shift_by_spin–orbit_coupling_in_eV": 0}, "notes_on_the_results": {"notes": ["Band gap in G₀W₀, with spin–orbit coupling: 2.79 eV, direct, at Γ. Without the coupling the band gap is 2.92 eV. The steps and the error that follow are of that gap.", "In r²SCAN without rVV10, G₀W₀'s two edge states lie 1.95 eV apart. With bare exact exchange in place of r²SCAN's exchange and correlation they would lie 8.1 eV apart, so screening takes back 5.1 eV. The quasiparticles' weights Z are 0.78 at the top and 0.80 at the bottom.", "Convergence: 8 k-points, with the screening and the empty bands cut off at 100 eV, give an unconverged 2.91 eV. Extrapolating the mesh, from 3 and 8 points, changes that by +0.02 eV. Extrapolating the basis, by runs with harder PAW files and cutoffs of up to 260 eV on a coarser mesh, and by a remainder that is fitted to higher cutoffs in small cells, changes it by −0.01 eV. The numerical error is about ±0.06 eV, mostly from the basis."], "on_the_method": {"caveats": ["The numerical error is about ±0.06 eV, mostly from the basis."], "uncertainty_of_the_calculation": {"band gap": "0.06 eV"}}}, "run_times": {"this_calculation": ["G₀W₀@r²SCAN quasiparticle energies with their ground state, 5 runs (42 atoms): from 2.2 min (3 k-points, 3,048 bands, 100 eV screening cutoff) to 25 min (2 k-points, 11,867 bands, 260 eV screening cutoff) on 60 vCPUs (AMD EPYC), summing to 44 min.", "G₀W₀@r²SCAN quasiparticle energies with their ground state (42 atoms, 2 k-points, 3,048 bands, 100 eV screening cutoff): 2.7 min on 16 vCPUs (Intel Xeon).", "r²SCAN+rVV10 single point with band energies, 2 runs (42 atoms, 8 k-points): 15 s (bands at 2 k-points) and 21 s (bands at 1 k-point) on 16 vCPUs.", "r²SCAN single point (42 atoms, 8 k-points): 36 s on 4 vCPUs (AMD EPYC).", "r²SCAN single point (42 atoms, 32 k-points): 31 s on 16 vCPUs (AMD EPYC).", "r²SCAN single point with band energies, 2 runs (42 atoms, 8 k-points): 82 s (bands at 24 k-points) and 1.9 min (bands at 46 k-points) on 16 vCPUs (AMD EPYC).", "r²SCAN single point with band energies (42 atoms, 8 k-points, bands at 1 k-point): 61 s on 4 vCPUs (Intel Xeon).", "r²SCAN+SOC single point with band energies (42 atoms, 8 k-points, with a search for the band edges over many further k-points): 4.3 min on 16 vCPUs (AMD EPYC).", "Together these used 48 vCPU-hours."]}}